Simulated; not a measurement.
{"formula": "Sc4Bi2SbTe", "space_group": "P2/m", "property": "plasma frequency and Fermi velocity", "method": {"name": "r²SCAN+rVV10", "program": "The DFT code and BoltzTraP2 26.3.1", "known_error": "In our tests on 28 metals, its plasma frequencies missed the measured ones by 13% in the median and were mostly too high, most of all in the magnets Fe and FeSn, at 1.7 and 2.6 times the measured."}, "notes": ["BoltzTraP2 interpolated the bands from 732 irreducible k-points. The sums over the Fermi surface are at 300 K, without spin–orbit coupling. The plasma frequency is Drude's, unscreened. All electrons are taken to have one mean free path λ, which isn't calculated. Correlations that make electrons heavier are left out."], "values": {"plasma_frequency_eV": 3.4, "rms_fermi_velocity_1e5_m_per_s": 6.09, "resistivity_times_mean_free_path_1e-16_ohm_m2": 26.1, "lowest_plasma_frequency_eV": 3.37, "highest_plasma_frequency_eV": 3.43, "resistivity_times_mean_free_path_along_best_axis_1e-16_ohm_m2": 25.8, "resistivity_times_mean_free_path_along_worst_axis_1e-16_ohm_m2": 26.8}, "structure": {"cell": {"a": 7.246, "b": 4.185, "c": 7.254, "beta": 109.44}, "sites": [["Sc", "2m", 0.2443, 0, 0.7457], ["Sc", "2n", 0.2453, 0.5, 0.2506], ["Bi", "1a", 0, 0, 0], ["Bi", "1e", 0.5, 0.5, 0], ["Sb", "1f", 0, 0.5, 0.5], ["Te", "1g", 0.5, 0, 0.5]], "relaxed_in": "r²SCAN+rVV10", "starting_structure": "a calculated one from the Alexandria database"}, "ground_state": {"method": "r²SCAN+rVV10", "program": "dft", "energy_above_hull_meV_per_atom": 18, "magnetic_order": "none"}, "notes_on_the_results": {"notes": ["The plasma frequency is 3.43 eV along b, 3.39 at 2° from [101] and 3.37 at 2° from [10−1], with a root mean square of 3.40. On their own k-mesh, these sums have 0.31 states per eV and atom at the Fermi level.", "The resistivity times λ is 25.8 × 10⁻¹⁶ Ω m² along b, 25.9 along [101] and 26.8 along [10−1], with a harmonic mean of 26.1."]}, "run_times": {"this_property": ["r²SCAN+rVV10 single point with band energies, 5 runs (8 atoms, 240 k-points): from 9 s (bands at 104 k-points) to 24 s (bands at 732 k-points) on 16 vCPUs (AMD EPYC), summing to 80 s.", "BoltzTraP2, band interpolation and Boltzmann transport, 3 runs (8 atoms, 6 bands): from 4 s (104 irreducible k-points) to 5 s (732 irreducible k-points) on 4 vCPUs (AMD EPYC), summing to 13 s.", "Together these used 22 vCPU-minutes."]}}